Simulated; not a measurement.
{"formula": "KHAs2O6", "space_group": "P2_1/c", "property": "electronic permittivity and Born charges", "method": {"name": "HSE06 perturbation theory, with the ions held, on the structure from r²SCAN", "program": "dft", "known_error": "In our tests of HSE06 on 19 crystals without moments, the electronic permittivity was typically 2% from the measured one, and at worst 35% too low, but no tested crystal was molecular or hydrogen-bonded."}, "notes": ["The indices and the reflectance, at normal incidence, hold well below the gap and above the vibrations, and the polarisability is by Clausius and Mossotti's relation. A single permittivity is a mean over directions, and the single index and the reflectance follow from the mean electronic permittivity. The principal indices are listed lowest first, and the birefringence is their spread.", "Tensors have x along a and y in the plane of a and b, and a Born tensor is that of the atom at its site's listed position, with a row for each direction of the field. An element's sites are numbered in the structure's order.", "The structure's stability wasn't tested in HSE06.", "The remaining notes are on the crystal's structure and ground state.", "The gap in r²SCAN is typically 20 to 30% too narrow, by our tests."], "structure": {"cell": {"a": 6.073, "b": 9.722, "c": 9.138, "beta": 94.92}, "sites": [["K", "4e", 0.1068, 0.1922, 0.4734], ["H", "4e", 0.0525, 0.5448, 0.2868], ["As", "4e", 0.3422, 0.6119, 0.7558], ["As", "4e", 0.3876, 0.5986, 0.4163], ["O", "4e", 0.1133, 0.56, 0.8228], ["O", "4e", 0.12, 0.6291, 0.3321], ["O", "4e", 0.2985, 0.686, 0.5861], ["O", "4e", 0.335, 0.0698, 0.9948], ["O", "4e", 0.4663, 0.5179, 0.241], ["O", "4e", 0.4902, 0.7325, 0.8621]], "relaxed_in": "r²SCAN", "starting_structure": "a measured one from the Crystallography Open Database"}, "values": {"electronic_permittivity": 2.65, "refractive_index": 1.63, "principal_refractive_indices": [1.598, 1.634, 1.649], "birefringence": 0.051, "reflectance_below_the_gap": 0.057, "electronic_polarisability_Å3_per_formula_unit": 11.4, "electronic_permittivity_tensor": [[2.56, 0, -0.02], [0, 2.72, 0], [-0.02, 0, 2.67]], "born_charges_e": [{"site": "K", "mean": 1.25, "tensor": [[1.33, 0, -0.01], [-0.01, 1.23, 0.13], [0.03, 0.06, 1.19]]}, {"site": "H", "mean": 0.71, "tensor": [[0.91, 0.76, 0.53], [0.34, 0.72, 0.35], [0.26, 0.34, 0.51]]}, {"site": "As1", "mean": 3.5, "tensor": [[3.1, -0.1, -0.42], [0.18, 3.73, 0.9], [-0.09, 0.69, 3.68]]}, {"site": "As2", "mean": 4.29, "tensor": [[3.43, -0.83, -0.34], [-0.21, 4.69, 0.24], [-0.56, -0.52, 4.75]]}, {"site": "O1", "mean": -1.55, "tensor": [[-1.86, -0.5, 0.14], [-0.42, -1.43, -0.14], [0.17, -0.13, -1.35]]}, {"site": "O2", "mean": -1.48, "tensor": [[-1.76, -0.33, -0.49], [-0.16, -1.4, -0.16], [-0.32, -0.06, -1.27]]}, {"site": "O3", "mean": -1.67, "tensor": [[-1.08, 0.25, 0.31], [0.23, -1.25, -0.28], [0.33, -0.07, -2.69]]}, {"site": "O4", "mean": -1.55, "tensor": [[-1.42, -0.11, -0.1], [-0.09, -1.73, -0.16], [-0.09, -0.32, -1.49]]}, {"site": "O5", "mean": -1.64, "tensor": [[-1.47, 0.7, 0.46], [0.72, -1.81, -0.62], [0.43, -0.46, -1.65]]}, {"site": "O6", "mean": -1.87, "tensor": [[-1.18, -0.11, -0.1], [-0.14, -2.75, -0.93], [-0.15, -1.2, -1.68]]}]}, "ground_state": {"method": "r²SCAN", "program": "dft", "energy_above_hull_meV_per_atom": 0, "magnetic_order": "none"}, "run_times": {"this_property": ["HSE06 single point (40 atoms, 6 k-points): 39 s on 16 vCPUs (Intel Xeon).", "HSE06 DFPT permittivity and Born charges with their ground state (40 atoms, 6 k-points, further k-points of its own for the field's response): 78 s on 16 vCPUs (AMD EPYC).", "Together these used 31 vCPU-minutes."]}}